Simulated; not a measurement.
{"formula": "Ba6O5Se", "space_group": "C2/m", "property": "relaxed structure and formation energy", "method": {"name": "r²SCAN", "program": "dft", "known_error": "On oxides and halides in our tests, it missed measured formation enthalpies by 0.07 eV per atom and volumes by 1% on average. Its competing phases and elements may have used any of our builds. Put on one zero, their energies agreed within 0.13 meV per atom in nine of ten, but about one magnetic run in fifty ended in another state."}, "notes": ["A learned potential took the relaxation's first steps, and DFT finished it. No distortion of lower symmetry was looked for, except any that an order of spins or orbitals brings, so the crystal may be unstable against one.", "The hull is built from a list of measured and predicted phases of these elements, in the same method. Most of those were relaxed by a learned potential and then loosely by DFT, which in a few left the potential's cell as it was.", "A label such as Ba1 counts that element's sites, in the structure's order.", "The formation energy is relative to bcc Ba, O₂ molecules and trigonal Se.", "Our list of phases has no other structure of this formula, so none was compared.", "The gap in r²SCAN is typically 20 to 30% too narrow, by our tests."], "structure": {"cell": {"a": 7.066, "b": 12.195, "c": 7.042, "beta": 109.87}, "sites": [["Ba", "4i", 0.2431, 0, 0.792], ["Ba", "8j", 0.2172, 0.1843, 0.2508], ["O", "2a", 0, 0, 0], ["O", "4g", 0, 0.3364, 0], ["O", "4h", 0, 0.1754, 0.5], ["Se", "2d", 0, 0.5, 0.5]], "relaxed_in": "r²SCAN", "before_relaxation": {"source": "a calculated one from the Alexandria database", "space_group": "C2/m", "cell": {"a": 7.137, "b": 12.374, "c": 7.116, "beta": 109.68}, "sites": [["Ba", "4i", 0.2439, 0, 0.7902], ["Ba", "8j", 0.2206, 0.1836, 0.2511], ["O", "2a", 0, 0, 0], ["O", "4g", 0, 0.3364, 0], ["O", "4h", 0, 0.1761, 0.5], ["Se", "2d", 0, 0.5, 0.5]]}}, "values": {"formation_energy_eV_per_atom": -2.602, "energy_above_hull_meV_per_atom": 96, "cohesive_energy_eV_per_atom": 5.01, "band_gap_eV": 2.49, "gap_is_direct": false, "least_direct_gap_eV": 2.55, "density_g_per_cm3": 5.72, "volume_Å3_per_atom": 23.78, "magnetic_order": "none", "dimensions_of_bonding": 3, "is_polar": false, "nearest_neighbours_Å": {"Ba–O": 2.61, "Ba–Se": 3.12}, "neighbours": {"Ba1": "5 O (1 at 2.61, 2 at 2.76 and 2 at 3.06 Å) and 1 Se at 3.17 Å [BaO₅Se octahedron, uneven bonds, angles 83 to 98°]", "Ba2": "5 O at 2.66 to 3.09 Å and 1 Se at 3.12 Å [BaO₅Se octahedron, uneven bonds, angles 81 to 98°]", "O1": "6 Ba (2 at 2.61 and 4 at 2.95 Å, the nearest two 180° apart)", "O2": "6 Ba (2 at 2.66, 2 at 2.76 and 2 at 3.09 Å)", "O3": "6 Ba (2 at 2.70, 2 at 2.76 and 2 at 3.06 Å)", "Se": "6 Ba (4 at 3.12 and 2 at 3.17 Å)"}, "shortest_distances_of_other_pairs_Å": {"Ba–Ba": 3.74}, "lowest_mixture_of_other_formulas": [{"formula": "BaO", "space_group": "Fm-3m", "share_of_atoms": 0.833, "formation_energy_eV_per_atom": -2.759, "structure_is_from": "the Materials Project"}, {"formula": "BaSe", "space_group": "Fm-3m", "share_of_atoms": 0.167, "formation_energy_eV_per_atom": -2.389, "structure_is_from": "the Materials Project"}], "energy_above_that_mixture_meV_per_atom": 96}, "notes_on_the_results": {"notes": ["Through its 5 O and 1 Se, each Ba shares edges with 12 Ba, and corners with 6 Ba (Ba–O/Se–Ba 169 to 180°).", "No moments survive from a start with parallel spins.", "The band gap is indirect, from the zone-boundary point k = (0.5, 0.5, −0.5) to the zone-boundary point k = (0, 1, 0). The least direct gap lies at the zone-boundary point k = (0.5, 0.5, −0.5). Here k is in the reciprocal axes of the conventional cell."]}, "run_times": {"relaxation_and_ground_state": ["The learned potential PET-MAD, first guess at the structure, which DFT may not use (12 atoms): 17 s on 4 vCPUs (AMD EPYC).", "r²SCAN single point, 2 runs (12 atoms): 17 s (135 k-points) and 20 s (36 k-points, spin-polarised) on 4 vCPUs (AMD EPYC).", "r²SCAN relaxation (12 atoms, 36 k-points, 5 steps): 21 s on 4 vCPUs (AMD EPYC).", "r²SCAN single point with band energies (12 atoms, 36 k-points, bands at 66 k-points): 9 s on 16 vCPUs (AMD EPYC).", "r²SCAN single point with band energies, 2 runs (12 atoms, 36 k-points): 16 s (bands at 38 k-points) and 19 s (bands at 30 k-points) on 4 vCPUs (AMD EPYC).", "Together these used 9.7 vCPU-minutes."]}}